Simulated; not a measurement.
{"formula": "SrLaCuSe3", "space_group": "Pnma", "property": "band gap", "method": {"name": "HSE06, without phonons or spin–orbit coupling, but for the values that name the coupling", "program": "dft", "known_error": "In our tests on 80 compounds of Cu or Ag, HSE06 missed the measured gap by 0.35 eV on average, and was usually too narrow."}, "structure": {"cell": {"a": 11.244, "b": 4.19, "c": 13.201}, "sites": [["Sr", "4c", 0.2044, 0.25, 0.0032], ["La", "4c", 0.4871, 0.25, 0.776], ["Cu", "4c", 0.2644, 0.25, 0.2809], ["Se", "4c", 0.1096, 0.25, 0.4106], ["Se", "4c", 0.2477, 0.25, 0.6764], ["Se", "4c", 0.4491, 0.25, 0.3797]], "relaxed_in": "r²SCAN+rVV10", "starting_structure": "a calculated one from the Open Quantum Materials Database"}, "values": {"band_gap_eV": 1.87, "gap_type": "direct", "valence_top_at": "Γ", "conduction_bottom_at": "Γ", "least_direct_gap_eV": 1.87, "band_gap_with_spin_orbit_eV": 1.83}, "ground_state": {"method": "r²SCAN+rVV10", "program": "dft", "energy_above_hull_meV_per_atom": 15, "band_gap_eV": 1.36, "magnetic_order": "none"}, "notes_on_the_results": {"notes": ["The gap with spin–orbit coupling is HSE06's, less the 0.04 eV that the coupling takes from the gap in r²SCAN on this structure.", "The remaining notes are on the crystal's structure and ground state.", "The crystal lies 15 meV per atom above another structure of this formula, one built by analogy with a form of SrLaCuS₃, in space group Pnma too but with its atoms arranged differently."]}, "run_times": {"this_property": ["HSE06 single point with band energies (24 atoms, 24 k-points, bands at 2 k-points): 89 s on 32 vCPUs (Intel Xeon).", "r²SCAN single point (24 atoms, 20 k-points): 19 s on 4 vCPUs (Intel Xeon).", "r²SCAN single point (24 atoms, 72 k-points): 11 s on 16 vCPUs (AMD EPYC).", "r²SCAN single point with band energies (24 atoms, 20 k-points, bands at 36 k-points): 25 s on 16 vCPUs (Intel Xeon).", "r²SCAN single point with band energies (24 atoms, 20 k-points, bands at 4 k-points): 31 s on 4 vCPUs (Intel Xeon).", "r²SCAN+SOC single point with band energies (24 atoms, 20 k-points, with a search for the band edges over many further k-points): 63 s on 16 vCPUs (Intel Xeon).", "Together these used 77 vCPU-minutes.", "Of these, the runs added for a study of the band edges with spin–orbit coupling (methods run: r²SCAN, r²SCAN+SOC) used 30 vCPU-minutes.", "A calculation may also rest on runs that weren't added for it."]}}